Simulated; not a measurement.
{"formula": "La2ScGa2", "space_group": "C2/m", "property": "orbital make-up of the electronic states", "method": {"name": "r²SCAN, with Löwdin's projections of the states", "program": "our DFT code", "known_error": "In our tests on 61 crystals, our DFT code and VASP agreed within 0.05 eV on a centre and 1 point on a share nine times in ten, but another choice of orbitals often changes a share by 10 to 60% of itself, and typically moves a centre by 0.1 eV, or by 0.3 for an early metal's d and 0.7 for a metal's p."}, "notes": ["Our DFT code projects the states on free atoms' orbitals, made orthogonal by Löwdin's method, and our own script averages over energy, so counts and shares are approximate.", "A shell's centre is the mean energy of the middle 80% of its filled states, over all its element's atoms, and its marks are the means around their 10% and 90% points. Its count includes its share of the bonds, so a formally empty shell has one too.", "Energies are from the Fermi level, and states are counted down to −12 eV, or −17 for La 5d, Sc 3d, Ga 4s and Ga 4p. A shell may have gaps between its marks, so its centre is a mean and needn't be a level. Weight in a distant band can pull a mark far out, and the centre too.", "Densities of states are of both spins, and are converged to about 5%, except beside narrow peaks and in dips. Those at the Fermi level are averaged over about 0.1 eV, so beside a steep edge they take in its tail.", "The rest of the states lies in shells that aren't named, such as most elements' outer s, or in no orbital, as between the atoms. Most metals' empty p shells aren't projected on, so their neighbours' counts and shares take in part of that weight.", "The d shells of La and Sc are wide enough to take in part of the neighbours' states, so their weight in the filled states and at the Fermi level can be too high.", "The f shell of La is empty in the free atom, so its count is mixed in from other states, and its weight in the filled states and at the Fermi level depends much on the projection.", "The remaining notes are on the crystal's structure and ground state.", "r²SCAN can give a metal moments that are too large, or that the real one lacks, and can choose the wrong order."], "structure": {"cell": {"a": 12.229, "b": 4.546, "c": 11.29, "beta": 119.15}, "sites": [["La", "4i", 0.0133, 0, 0.1832], ["La", "4i", 0.1852, 0, 0.5978], ["Sc", "4i", 0.2769, 0, 0.1259], ["Ga", "4i", 0.374, 0, 0.939], ["Ga", "4i", 0.496, 0, 0.6125]], "relaxed_in": "r²SCAN", "starting_structure": "a calculated one from the Alexandria database"}, "values": {"filled_shells": {"La 5d": {"electrons_per_atom": 2.1, "centre_eV": -1.22, "lower_mark_eV": -4.9, "upper_mark_eV": -0.2}, "La 4f": {"electrons_per_atom": 0.1, "centre_eV": -0.78, "lower_mark_eV": -3.2, "upper_mark_eV": -0.1}, "Sc 3d": {"electrons_per_atom": 1.6, "centre_eV": -1.02, "lower_mark_eV": -4.1, "upper_mark_eV": -0.2}, "Ga 4s": {"electrons_per_atom": 1.2, "centre_eV": -5.83, "lower_mark_eV": -6.9, "upper_mark_eV": -3.8}, "Ga 4p": {"electrons_per_atom": 2.4, "centre_eV": -1.25, "lower_mark_eV": -3.9, "upper_mark_eV": -0.3}}, "states_at_the_fermi_level_per_eV_per_atom": 0.66, "mean_states_per_eV_per_atom_in_ranges_from_the_fermi_level": {"−1.5 to 0 eV": 1.06, "−0.3 to 0 eV": 1.08, "0 to 0.3 eV": 0.54, "0 to 1.5 eV": 0.94}, "shares_at_the_fermi_level_percent": {"La 5d": 43, "Ga 4p": 28, "Sc 3d": 17, "La 4f": 4, "Ga 4s": 1, "the rest": 6}, "states_at_the_fermi_level_per_eV_per_atom_of_its_element": {"La 5d": 0.71, "La 4f": 0.074, "Sc 3d": 0.57, "Ga 4s": 0.019, "Ga 4p": 0.46}}, "ground_state": {"method": "r²SCAN", "program": "our DFT code", "energy_above_hull_meV_per_atom": 32, "magnetic_order": "ferromagnetic"}, "notes_on_the_results": {"notes": ["Within 1.5 eV of the Fermi level the density of states, per eV and atom and averaged over about 0.1 eV, is highest (1.50) at −0.55 eV. It stays above half of that from −1.13 to −0.03 eV. Within 1.5 eV of the Fermi level it is lowest (0.50) at +0.15 eV."]}, "run_times": {"this_property": ["Our DFT code, r²SCAN single point with density of states, 2 runs (10 atoms, 9×9×9 k-mesh, 16×16×16 k-mesh for the density of states, spin-polarised): 5.8 to 9.5 min each on 16 vCPUs (AMD EPYC)."]}}